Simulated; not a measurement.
{"formula": "HgGa4As4S", "space_group": "R3m", "property": "effective masses", "method": {"name": "r²SCAN without spin–orbit coupling or phonons, as the bare bands' conductivity masses, averaged over each edge's carriers at 300 K", "program": "The DFT code and BoltzTraP2 26.3.1", "known_error": "In our tests against HSE06 with spin–orbit coupling, r²SCAN's mean masses were 8% off for the electrons of 12 semiconductors and 13% off for the holes of nine, which were mostly too light."}, "notes": ["A carrier's mass is the harmonic mean over directions.", "The distance to the next band is the least at one k-point, among the states within 0.1 eV of the edge.", "Spin–orbit coupling on its heavy atoms can change the masses markedly.", "Spin–orbit coupling splits a degenerate valence top, and can make the holes' density-of-states mass lighter."], "caution": "The crystal's structure or ground state is in some doubt; see the notes after the results.", "structure": {"cell": {"a": 4.024, "c": 49.83}, "sites": [["Hg", "3a", 0, 0, 0], ["Ga", "3a", 0, 0, 0.1982], ["Ga", "3a", 0, 0, 0.4004], ["Ga", "3a", 0, 0, 0.5968], ["Ga", "3a", 0, 0, 0.7994], ["As", "3a", 0, 0, 0.0511], ["As", "3a", 0, 0, 0.2475], ["As", "3a", 0, 0, 0.4498], ["As", "3a", 0, 0, 0.8486], ["S", "3a", 0, 0, 0.6426]], "relaxed_in": "r²SCAN", "starting_structure": "a calculated one, made by putting other elements into a structure from the Materials Project or the Crystallography Open Database and relaxing it with the learned potential PET-OMat"}, "values": {"electron_mass_mₑ": 0.06, "electron_masses_by_direction_mₑ": {"in the ab plane": 0.058, "along c": 0.063}, "electron_density_of_states_mass_mₑ": 0.055, "effective_density_of_conduction_states_at_300_K_per_cm3": 3.2e+17, "conduction_bottom_at": "Γ", "distance_to_the_next_conduction_band_eV": 0.6, "hole_mass_mₑ": 0.37, "hole_masses_by_direction_mₑ": {"in the ab plane": 0.27, "along c": 1.2}, "hole_density_of_states_mass_mₑ": 0.91, "effective_density_of_valence_states_at_300_K_per_cm3": 2.2e+19, "valence_top_at": "Γ", "distance_to_the_next_valence_band_eV": 0.0}, "ground_state": {"method": "r²SCAN", "program": "dft", "energy_above_hull_meV_per_atom": 13, "magnetic_order": "none"}, "notes_on_the_results": {"notes": ["Two bands meet at the valence top.", "The remaining notes are on the crystal's structure and ground state.", "Without spin–orbit coupling, a narrow gap in r²SCAN of a compound of Sb, Te, Hg or Tl can be too wide as well as too narrow."]}, "run_times": {"this_property": ["r²SCAN single point with band energies (10 atoms, 121 k-points, bands at 28 k-points): 22 s on 4 vCPUs (AMD EPYC).", "r²SCAN single point with band energies, 5 runs (10 atoms, 121 k-points): from 13 s (bands at 95 k-points) to 34 s (bands at 320 k-points) on 16 vCPUs (AMD EPYC), summing to 2.1 min.", "BoltzTraP2, band interpolation and Boltzmann transport (10 atoms, 6 bands, 534 irreducible k-points): 16 s on 4 vCPUs (AMD EPYC).", "Together these used 36 vCPU-minutes."]}}